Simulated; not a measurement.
{"material": "amorphous SiO₂/largely crystalline HfO₂ with an oxide layer of 50% Lu and 50% Sc", "family": "dipole layers between amorphous silica and largely crystalline hafnia", "design": {"dopant": "Sc", "codopant": "Lu", "share": 50}, "added_cations_1e14_per_cm2": {"Lu": 3.63, "Sc": 3.63}, "method": "Learned potentials made this structure. NEP89 quenched the two films, and PET-MAD relaxed them, and then, with every mass set to 25 u, melted the middle of the stack at 5000 K, held it at 3200 K for 4.5 ps, cooled it to 1400 K in 9 ps and then to 100 K, and relaxed it. r²SCAN at 500 eV (PAW, Γ point, dipole correction) then relaxed it for up to 12 steps, towards 0.12 eV/Å. Atoms tagged 0 stayed where the potentials put them, and those tagged 2 moved as one body. The undoped stacks' and crystalline oxides' values were calculated beforehand in the DFT code, with the same PAW files. A threshold shift is the vacuum step of a blank, which is the same stack with a layer of HfO₂, less this stack's.", "check_against_measurements": "This method missed its check: for six elements, differences between mean shifts were 0.32 V off, where 0.25 was allowed and predicting no change gives 0.44. That supports a large change's direction, and not its size. The other quantities are unchecked. No measured shift was compared for Lu. Measured with Sc alone, in other stacks: −0.05 V for a whole film of its oxide, with fixed charge taken out (Adachi et al., ECS Transactions 11(4), 157, 2007).", "limits": "There is no silicon channel, gate metal or fixed charge, and the layer was put at the interface by hand. The potentials have no explicit long-range electrostatics. PET-MAD's energies favour large dipoles more than r²SCAN's do, so it probably exaggerates differences between layers. The slab's free faces can set its gap. The melt's height is fixed by an assumed volume for each oxide, which the added thickness mostly repeats.", "note": "This is one small glass. Its step scatters from glass to glass by 0.6 to 1.2 V, depending on the layer, so only the mean of many is a prediction. A state's shares are as the DFT code divides it among the atoms, and another division would give other shares.", "zero_of_the_shifts": "The blank only adds HfO₂ to HfO₂, which should shift nothing, yet its vacuum step lies 0.26 ± 0.05 V from that of the stack with no layer, for an unknown cause. So the zero of these shifts is unsure by about that much, and those from the blank were mostly more negative than the measured ones. This layer's mean shift is negative from the blank and positive from the stack with no layer, so the calculation doesn't show which way it moves a threshold.", "threshold_shift_of_all_cells_V": {"mean": -0.151, "standard_error": 0.079, "cells": 128, "mean_from_the_stack_with_no_layer": 0.113}, "r2SCAN": {"vacuum_step_hafnia_less_silica_eV": -0.188, "slab_gap_eV": 3.646, "highest_filled_state_shares": {"O": 0.95, "Si": 0.0, "Hf": 0.05, "Sc": 0.0, "Lu": 0.0}, "lowest_empty_state_shares": {"O": 0.24, "Si": 0.02, "Hf": 0.02, "Sc": 0.64, "Lu": 0.07}, "threshold_shift_V": -0.728, "largest_force_left_eV_per_angstrom": 0.351, "dopants": {"Lu": {"effective_coordination_number": 4.91, "oxygen_bond_angstrom": 2.189, "share_of_its_oxygens_on_Si": 0.35, "share_of_its_oxygens_on_Hf": 0.75}, "Sc": {"effective_coordination_number": 4.42, "oxygen_bond_angstrom": 2.05, "share_of_its_oxygens_on_Si": 0.67, "share_of_its_oxygens_on_Hf": 0.4}}, "Si_O_Si_bridges": 37, "oxygens_on_one_Si": 22, "O_O_bonds": 0}, "structure_from_the_learned_potentials": {"cell_angstrom": [10.5, 10.5, 29.0], "elements": "O O O O O O O O O O Si O O Si O Si O Si Si Si O O Si O Si Si O O O O O O O O O Si Si Si Si O O O O Si Si Si Si O O O O O O Si O Si Si Si O Si Si O O O Si O O O O O O O O O Hf O O Hf O O O O Hf Hf O Hf Hf O O O O O O O Hf Hf Hf O O O Hf O O O O Hf O O O O O Hf Hf O O O O Hf O O O Hf Hf O O Hf Hf O O O Hf O Hf O O Hf Hf O Hf O Hf O O O O Sc Lu O O O Lu Sc O Lu O O Sc Sc O O O O Lu O", "tags": "11111101011001100110110011000111111010000000110010101101010001010100000021221212222211112112111112211221111222121222221121212211222221111121221111111111111111111111", "positions_angstrom": [[1.957, 10.164, 15.245], [2.98, 2.303, 11.271], [9.64, 9.708, 10.899], [1.26, 0.576, 10.113], [9.782, 4.93, 11.103], [8.648, 3.053, 12.734], [4.453, 9.65, 6.81], [5.738, 5.135, 12.866], [8.537, 1.467, 6.362], [5.765, 7.99, 10.563], [3.444, 2.6, 12.834], [7.376, 3.233, 5.049], [0.946, 4.693, 7.051], [1.867, 1.31, 15.263], [5.662, 0.075, 10.617], [6.876, 3.673, 8.972], [5.668, 2.308, 6.574], [5.315, 9.238, 11.505], [1.583, 2.164, 10.426], [7.638, 4.477, 6.09], [7.477, 4.754, 10.02], [6.958, 2.132, 9.532], [7.037, 1.801, 5.834], [3.736, 7.984, 8.869], [4.373, 5.305, 13.74], [10.428, 10.297, 9.591], [4.227, 7.091, 6.463], [0.634, 2.072, 6.642], [2.06, 8.692, 6.944], [9.037, 8.196, 12.981], [3.306, 4.187, 13.139], [5.003, 2.158, 13.19], [9.353, 9.248, 15.835], [0.448, 2.693, 11.458], [8.702, 7.196, 10.565], [10.15, 5.696, 7.074], [9.68, 8.163, 11.443], [1.544, 3.213, 7.38], [5.978, 0.838, 9.221], [6.539, 0.26, 5.457], [0.088, 8.867, 8.776], [5.784, 6.479, 8.439], [7.687, 3.846, 7.588], [4.573, 2.698, 7.7], [5.066, 9.612, 16.925], [4.836, 7.042, 9.637], [0.469, 8.68, 7.194], [9.09, 5.178, 5.949], [3.86, 6.169, 10.566], [5.279, 3.87, 8.614], [3.76, 9.01, 12.0], [10.352, 9.984, 6.418], [2.498, 1.758, 13.83], [8.578, 7.891, 16.416], [9.738, 0.863, 8.549], [10.017, 3.777, 12.231], [5.798, 6.813, 6.832], [8.855, 5.671, 10.032], [4.536, 1.378, 8.656], [9.944, 0.983, 6.948], [3.575, 8.362, 7.28], [6.475, 10.4, 16.71], [6.461, 5.6, 6.003], [0.087, 4.552, 13.529], [6.073, 9.755, 6.673], [6.249, 9.235, 12.828], [9.519, 5.755, 8.568], [6.605, 8.215, 6.521], [3.15, 3.108, 7.039], [6.627, 10.364, 8.089], [1.504, 2.949, 8.968], [10.481, 7.232, 6.677], [4.66, 1.435, 22.134], [4.996, 8.265, 17.8], [1.158, 8.156, 23.524], [1.155, 9.41, 21.94], [6.175, 0.322, 20.111], [6.406, 5.572, 22.423], [4.5, 5.382, 18.071], [1.16, 6.685, 22.136], [6.406, 4.197, 23.893], [8.154, 9.412, 21.941], [9.907, 5.573, 22.423], [4.659, 2.905, 23.525], [1.024, 10.34, 17.972], [8.183, 8.891, 19.874], [9.953, 6.332, 18.491], [8.365, 5.033, 18.014], [8.157, 6.688, 22.133], [7.605, 0.72, 14.34], [9.895, 5.093, 20.165], [1.161, 4.159, 21.944], [6.43, 5.317, 20.38], [0.864, 2.314, 18.786], [0.891, 8.803, 16.286], [7.995, 4.145, 19.758], [2.653, 1.318, 18.452], [2.909, 1.757, 23.951], [2.907, 4.198, 23.902], [5.545, 2.278, 16.802], [2.982, 6.742, 18.116], [9.903, 1.758, 23.951], [2.909, 7.008, 23.951], [3.005, 5.444, 20.298], [1.319, 5.455, 18.162], [7.698, 9.264, 14.105], [8.441, 1.905, 17.05], [6.407, 9.448, 23.899], [8.158, 1.44, 22.125], [4.658, 6.687, 22.132], [3.348, 2.886, 19.447], [9.905, 0.322, 22.424], [4.697, 4.367, 19.81], [6.406, 7.006, 23.95], [9.907, 7.008, 23.949], [4.664, 9.411, 21.938], [4.655, 4.16, 21.942], [2.907, 0.322, 22.423], [2.989, 8.082, 19.623], [8.23, 10.295, 18.507], [1.156, 1.435, 22.14], [1.112, 9.14, 19.796], [4.659, 8.156, 23.523], [8.509, 2.238, 19.558], [2.908, 9.449, 23.892], [8.157, 2.906, 23.52], [6.761, 1.325, 18.302], [6.241, 3.274, 18.92], [8.158, 4.164, 21.938], [6.412, 1.755, 23.948], [8.157, 8.157, 23.524], [9.906, 4.2, 23.895], [6.41, 0.32, 22.423], [9.911, 7.79, 20.062], [2.776, 7.784, 16.397], [9.773, 1.146, 18.432], [4.778, 9.237, 19.79], [4.683, 5.136, 15.297], [1.157, 2.908, 23.528], [4.361, 0.098, 18.096], [2.908, 5.57, 22.428], [9.902, 9.45, 23.896], [10.062, 10.481, 20.256], [0.87, 7.879, 18.095], [4.594, 9.768, 15.366], [2.737, 7.296, 11.695], [1.406, 4.068, 19.795], [0.637, 7.473, 11.716], [6.388, 8.159, 20.114], [6.95, 3.329, 14.901], [6.001, 4.348, 16.7], [5.762, 1.329, 15.147], [9.788, 6.788, 16.099], [8.895, 2.287, 15.006], [7.314, 7.792, 15.418], [8.388, 7.745, 17.997], [3.242, 8.501, 14.541], [6.648, 3.456, 12.974], [2.748, 1.813, 16.513], [0.328, 1.705, 15.4], [2.742, 0.083, 20.209], [3.58, 6.739, 13.46], [10.331, 6.594, 13.939], [1.257, 7.928, 14.42]]}, "structure_after_r2SCAN": {"cell_angstrom": [10.5, 10.5, 29.0], "elements": "O O O O O O O O O O Si O O Si O Si O Si Si Si O O Si O Si Si O O O O O O O O O Si Si Si Si O O O O Si Si Si Si O O O O O O Si O Si Si Si O Si Si O O O Si O O O O O O O O O Hf O O Hf O O O O Hf Hf O Hf Hf O O O O O O O Hf Hf Hf O O O Hf O O O O Hf O O O O O Hf Hf O O O O Hf O O O Hf Hf O O Hf Hf O O O Hf O Hf O O Hf Hf O Hf O Hf O O O O Sc Lu O O O Lu Sc O Lu O O Sc Sc O O O O Lu O", "tags": "11111101011001100110110011000111111010000000110010101101010001010100000021221212222211112112111112211221111222121222221121212211222221111121221111111111111111111111", "positions_angstrom": [[1.968, 9.975, 14.736], [3.08, 2.225, 11.096], [9.575, 9.753, 10.85], [1.275, 0.539, 10.078], [9.788, 5.078, 11.176], [8.613, 2.818, 12.152], [4.453, 9.65, 6.81], [5.77, 4.959, 12.401], [8.537, 1.467, 6.362], [5.74, 7.931, 10.578], [3.438, 2.56, 12.669], [7.376, 3.233, 5.049], [0.946, 4.693, 7.051], [1.948, 1.094, 15.007], [5.678, 0.038, 10.595], [6.876, 3.673, 8.972], [5.668, 2.308, 6.574], [5.326, 9.205, 11.495], [1.647, 2.113, 10.355], [7.638, 4.477, 6.09], [7.517, 4.729, 10.016], [6.944, 2.137, 9.544], [7.037, 1.801, 5.834], [3.736, 7.984, 8.869], [4.506, 5.211, 13.4], [10.421, 10.297, 9.577], [4.227, 7.091, 6.463], [0.634, 2.072, 6.642], [2.06, 8.692, 6.944], [9.074, 8.126, 12.853], [3.305, 4.156, 12.918], [4.982, 2.083, 13.013], [9.532, 9.067, 15.495], [0.575, 2.766, 11.358], [8.603, 7.251, 10.445], [10.15, 5.696, 7.074], [9.632, 8.184, 11.316], [1.544, 3.213, 7.38], [5.978, 0.838, 9.221], [6.539, 0.26, 5.457], [0.088, 8.867, 8.776], [5.784, 6.479, 8.439], [7.687, 3.846, 7.588], [4.573, 2.698, 7.7], [5.343, 9.474, 16.483], [4.807, 7.009, 9.633], [0.469, 8.68, 7.194], [9.09, 5.178, 5.949], [3.767, 6.127, 10.47], [5.279, 3.87, 8.614], [3.747, 9.006, 11.938], [10.352, 9.984, 6.418], [2.349, 1.769, 13.568], [8.823, 7.672, 16.085], [9.738, 0.863, 8.549], [9.955, 3.686, 12.033], [5.798, 6.813, 6.832], [8.836, 5.717, 10.018], [4.536, 1.378, 8.656], [9.944, 0.983, 6.948], [3.575, 8.362, 7.28], [6.804, 10.027, 15.97], [6.461, 5.6, 6.003], [-0.203, 4.205, 13.543], [6.073, 9.755, 6.673], [6.225, 9.227, 12.839], [9.519, 5.755, 8.568], [6.605, 8.215, 6.521], [3.15, 3.108, 7.039], [6.627, 10.364, 8.089], [1.504, 2.949, 8.968], [10.481, 7.232, 6.677], [5.009, 1.306, 21.666], [5.196, 8.127, 17.327], [1.506, 8.027, 23.056], [1.504, 9.281, 21.472], [6.67, 0.107, 19.72], [6.755, 5.442, 21.955], [4.826, 5.266, 17.625], [1.509, 6.555, 21.668], [6.755, 4.068, 23.425], [8.503, 9.283, 21.473], [10.256, 5.444, 21.955], [5.008, 2.775, 23.057], [1.364, 10.123, 17.495], [8.506, 8.872, 19.408], [10.272, 6.186, 18.126], [8.72, 4.89, 17.583], [8.506, 6.558, 21.665], [7.842, 0.714, 13.91], [10.236, 4.929, 19.742], [1.509, 4.03, 21.476], [6.777, 5.161, 19.908], [1.217, 2.101, 18.361], [1.106, 8.527, 15.883], [8.343, 3.963, 19.305], [2.991, 1.152, 18.065], [3.258, 1.628, 23.483], [3.256, 4.069, 23.434], [5.856, 2.104, 16.32], [3.282, 6.599, 17.707], [10.251, 1.629, 23.483], [3.258, 6.879, 23.483], [3.336, 5.312, 19.822], [1.627, 5.288, 17.722], [7.787, 9.24, 14.078], [8.585, 1.854, 16.544], [6.756, 9.319, 23.431], [8.507, 1.311, 21.657], [5.006, 6.558, 21.664], [3.703, 2.748, 18.968], [10.254, 0.193, 21.956], [5.036, 4.25, 19.352], [6.755, 6.877, 23.482], [10.256, 6.879, 23.481], [5.012, 9.282, 21.47], [5.003, 4.03, 21.474], [3.256, 0.193, 21.955], [3.322, 7.958, 19.198], [8.554, 10.186, 17.909], [1.505, 1.306, 21.672], [1.397, 9.003, 19.356], [5.008, 8.027, 23.055], [8.879, 2.084, 18.982], [3.256, 9.32, 23.424], [8.506, 2.777, 23.052], [7.088, 1.206, 17.844], [6.564, 3.109, 18.475], [8.506, 4.035, 21.47], [6.761, 1.626, 23.48], [8.505, 8.028, 23.056], [10.255, 4.071, 23.427], [6.758, 0.19, 21.955], [10.22, 7.691, 19.672], [2.988, 7.651, 15.971], [10.121, 1.023, 17.726], [5.147, 9.067, 19.362], [4.905, 4.962, 14.921], [1.506, 2.779, 23.06], [4.966, 0.039, 17.723], [3.257, 5.441, 21.96], [10.251, 9.32, 23.428], [10.362, 10.356, 19.723], [1.187, 7.695, 17.722], [4.59, 9.83, 15.094], [2.662, 7.272, 11.61], [1.744, 3.89, 19.33], [0.592, 7.476, 11.398], [6.738, 8.006, 19.612], [7.23, 3.377, 14.444], [6.322, 4.217, 16.257], [5.911, 1.154, 14.69], [10.132, 6.675, 15.765], [9.119, 2.318, 14.577], [7.57, 7.445, 15.125], [8.693, 7.584, 17.664], [3.438, 8.48, 14.156], [6.694, 3.304, 12.571], [3.042, 1.511, 16.098], [0.432, 1.446, 15.478], [3.112, -0.056, 19.742], [3.84, 6.692, 13.19], [10.386, 6.415, 13.59], [1.472, 7.644, 13.925]]}, "run_times": ["melt and quench of 2 cells with the learned potential PET-MAD, 64 runs (164 atoms): 2,068 to 5,318 s each on 4 vCPUs (AMD EPYC, Intel Xeon).", "r²SCAN relaxation, 128 runs (164 atoms): 130 to 958 s each on 16 vCPUs (AMD EPYC, Intel Xeon).", "HSE06 single point, 4 runs (164 atoms): 495 to 709 s each on 16 vCPUs (AMD EPYC)."]}